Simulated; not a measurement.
{"material": "amorphous HfTiO₄ on Ge", "family": "amorphous insulators on silicon, germanium and other cubic channels", "design": {"channel": "Ge", "host": "Ti", "guest": "Hf", "share": 0.5, "nitrogen": 0}, "what": "one periodic stack of amorphous HfTiO₄ and Ge(001), with two interfaces", "formula": "Hf21Ti21Ge88O100", "method": "A stack is periodic, with two abrupt interfaces on Ge(001), and has no native oxide, interlayer, hydrogen or fixed charge. The insulator has just enough extra anions to take the electrons of the faces' cut bonds. The insulator was melted and quenched between the faces by the learned potential PET-MAD, with every mass set to 25 u, under restraints that keep the channel whole, its back bonds free of anions, the anions apart and the film unpolarised. Then r²SCAN relaxed it for up to about eight steps at one k-point, with the channel's inner planes held, and lined up the two sides by the potentials at their atoms. The insulator's edges are medians over 6 cells of the glass alone, which PET-MAD quenched and r²SCAN relaxed. They are from PBE0 with 1/ε∞ of exact exchange, in one snapshot of PET-MAD's zero-point and 300 K vibrations. The channel's edges are HSE06's at r²SCAN's lattice, with the valence edge raised as spin–orbit coupling raises r²SCAN's. The code is our DFT code, but for the channel's lattice and spin–orbit shift and the glass's ε∞, which are VASP's.", "check_against_measurements": {"summary": "This method failed its check, against internal photoemission from one group on 12 channels and photoemission from seven groups on silicon. Between channels, a change in the insulator's conduction edge over the channel's valence edge was 0.68 eV off (root mean square), where 0.5 was allowed and predicting no change gives 0.70. A change of insulator was 0.69 eV off for electrons, against 0.64, and 0.87 for holes, against 0.92. Without silica, both were about twice as far off as predicting no change. Against internal photoemission, the conduction edges of insulators other than silica lay 0.5 eV too low on silicon, on average, and 0.5 eV too high on germanium. Barriers for holes were 0.7 eV too high on average, and Al₂O₃'s and HfO₂'s on silicon 0.9 to 2.3 eV too high. Nine of the alloy channels weren't compared, SiGe among them. The channel's gap, which the barrier for electrons subtracts, is unchecked, as are the density, the permittivity and the bonds.", "properties": {}}, "caveats": ["The potential feels no long-range field, and it sets where the ions near the interface end up, and so the interface's dipole. Melting eight pairs again in r²SCAN moved their mean barriers by up to 0.7 eV, and the standard errors leave that out.", "A stack has a gap if r²SCAN gives it over 0.3 eV at its one k-point. The others are averaged in, and the mean is unsound if they are the majority.", "By our own rule, a cell is partly crystallised if its cations' strongest Bragg peak is over half a perfect crystal's. Glassy ones have 0.15 to 0.4 of it, and some lie between.", "The hybrid's gaps of these glasses can miss those of real films by about 2 eV either way. Silica's is 9.9 eV against a measured 8.9 (Afanas'ev and Stesmans, 2000)."], "against_photoemission": "This very pair wasn't compared. In the check's HfO₂ on Ge, the insulator's conduction edge over the channel's valence edge is 0.52 eV above one group's measured value, and the barrier for holes is within 0.1 eV of what follows from that group's gap of the insulator. In the check's Hf₂La₂O₇ on Ge, the insulator's conduction edge over the channel's valence edge is 0.71 eV above one group's measured value, and the barrier for holes is 0.65 eV below what follows from that group's gap of the insulator. This design may miss by another amount.", "this_stack": {"electron_barrier_ev": 1.559, "hole_barrier_ev": 2.948, "r2scan_gap_at_one_k_point_ev": 0.771}, "mean_of_all_stacks": {"electron_barrier_ev": 1.588, "hole_barrier_ev": 2.921, "percent_with_a_gap": 100.0}, "partly_crystallised": false, "strongest_bragg_peak_of_the_cations": 0.179, "mean_atom_of_the_channel_faces": {"bonds_to_insulator_anions": 2.062, "bonds_to_insulator_cations": 0.0, "bonds_along_the_face": 0.0, "share_with_under_four_bonds": 0.0}, "largest_force_left_ev_angstrom": 0.334, "quench_ps": 14.1, "structure_from_learned_potential": {"lattice_angstrom": [[11.361, 0.0, 0.0], [0.0, 11.361, 0.0], [0.0, 0.0, 31.005]], "sites_fractional": [["Ge", 0.9625, 0.967, 0.4635], ["Ge", 0.2553, 0.2684, 0.4525], ["Ge", 0.0154, 0.52, 0.465], ["Ge", 0.2227, 0.7255, 0.4567], ["Ge", 0.5148, 0.0152, 0.4655], ["Ge", 0.7272, 0.2234, 0.4594], ["Ge", 0.4689, 0.47, 0.4649], ["Ge", 0.7619, 0.7533, 0.4585], ["Ge", 0.1176, 0.3839, 0.4115], ["Ge", 0.3743, 0.1188, 0.4151], ["Ge", 0.1115, 0.8711, 0.4147], ["Ge", 0.369, 0.6126, 0.4146], ["Ge", 0.6165, 0.3708, 0.4164], ["Ge", 0.8689, 0.1151, 0.4147], ["Ge", 0.6185, 0.8716, 0.4165], ["Ge", 0.8774, 0.6218, 0.4135], ["Ge", 0.9944, 0.247, 0.3691], ["Ge", 0.2457, 0.9955, 0.3695], ["Ge", 0.997, 0.7467, 0.3664], ["Ge", 0.2475, 0.4985, 0.3654], ["Ge", 0.497, 0.2463, 0.368], ["Ge", 0.7442, 0.9944, 0.3678], ["Ge", 0.4947, 0.7463, 0.3699], ["Ge", 0.7465, 0.4954, 0.3697], ["Ge", 0.125, 0.125, 0.3206], ["Ge", 0.375, 0.375, 0.3206], ["Ge", 0.125, 0.625, 0.3206], ["Ge", 0.375, 0.875, 0.3206], ["Ge", 0.625, 0.125, 0.3206], ["Ge", 0.875, 0.375, 0.3206], ["Ge", 0.625, 0.625, 0.3206], ["Ge", 0.875, 0.875, 0.3206], ["Ge", 0.0, 0.0, 0.2748], ["Ge", 0.25, 0.25, 0.2748], ["Ge", 0.0, 0.5, 0.2748], ["Ge", 0.25, 0.75, 0.2748], ["Ge", 0.5, 0.0, 0.2748], ["Ge", 0.75, 0.25, 0.2748], ["Ge", 0.5, 0.5, 0.2748], ["Ge", 0.75, 0.75, 0.2748], ["Ge", 0.125, 0.375, 0.229], ["Ge", 0.375, 0.125, 0.229], ["Ge", 0.125, 0.875, 0.229], ["Ge", 0.375, 0.625, 0.229], ["Ge", 0.625, 0.375, 0.229], ["Ge", 0.875, 0.125, 0.229], ["Ge", 0.625, 0.875, 0.229], ["Ge", 0.875, 0.625, 0.229], ["Ge", 0.0, 0.25, 0.1832], ["Ge", 0.25, 0.0, 0.1832], ["Ge", 0.0, 0.75, 0.1832], ["Ge", 0.25, 0.5, 0.1832], ["Ge", 0.5, 0.25, 0.1832], ["Ge", 0.75, 0.0, 0.1832], ["Ge", 0.5, 0.75, 0.1832], ["Ge", 0.75, 0.5, 0.1832], ["Ge", 0.125, 0.125, 0.1374], ["Ge", 0.375, 0.375, 0.1374], ["Ge", 0.125, 0.625, 0.1374], ["Ge", 0.375, 0.875, 0.1374], ["Ge", 0.625, 0.125, 0.1374], ["Ge", 0.875, 0.375, 0.1374], ["Ge", 0.625, 0.625, 0.1374], ["Ge", 0.875, 0.875, 0.1374], ["Ge", 0.992, 0.0049, 0.0937], ["Ge", 0.2573, 0.2455, 0.0944], ["Ge", 0.9972, 0.5045, 0.0897], ["Ge", 0.25, 0.7519, 0.0903], ["Ge", 0.4998, 0.9985, 0.0906], ["Ge", 0.7538, 0.2503, 0.0902], ["Ge", 0.5004, 0.5047, 0.0896], ["Ge", 0.7533, 0.7525, 0.0914], ["Ge", 0.1243, 0.3618, 0.0529], ["Ge", 0.3859, 0.1366, 0.0458], ["Ge", 0.1221, 0.89, 0.0512], ["Ge", 0.3698, 0.6265, 0.0418], ["Ge", 0.6453, 0.3905, 0.0454], ["Ge", 0.8726, 0.1196, 0.0441], ["Ge", 0.6235, 0.8698, 0.0458], ["Ge", 0.8834, 0.645, 0.0422], ["Ge", 0.0296, 0.2209, 0.005], ["Ge", 0.2369, 0.0236, 0.008], ["Ge", 0.0113, 0.7829, 0.9962], ["Ge", 0.251, 0.4679, 0.0043], ["Ge", 0.5123, 0.2732, 0.0017], ["Ge", 0.7141, 0.0252, 0.0011], ["Ge", 0.5309, 0.7221, 0.9961], ["Ge", 0.7604, 0.5277, 0.9944], ["O", 0.7884, 0.8346, 0.88], ["Ti", 0.8661, 0.3609, 0.5482], ["Ti", 0.3047, 0.209, 0.6636], ["O", 0.6716, 0.2792, 0.637], ["O", 0.2233, 0.6759, 0.7115], ["Ti", 0.1291, 0.1328, 0.878], ["Hf", 0.0316, 0.2316, 0.6296], ["Hf", 0.0018, 0.4345, 0.9222], ["O", 0.5619, 0.7792, 0.6499], ["O", 0.7131, 0.6587, 0.4988], ["O", 0.135, 0.6054, 0.7861], ["O", 0.4201, 0.3357, 0.6713], ["O", 0.2797, 0.4448, 0.7197], ["O", 0.6228, 0.1226, 0.4811], ["O", 0.304, 0.9225, 0.9732], ["Ti", 0.4797, 0.6865, 0.8457], ["O", 0.3808, 0.1037, 0.6361], ["Hf", 0.0224, 0.956, 0.7903], ["Ti", 0.887, 0.2162, 0.8706], ["O", 0.5129, 0.2562, 0.7763], ["O", 0.5922, 0.0542, 0.5865], ["O", 0.592, 0.6768, 0.8054], ["Hf", 0.4157, 0.0692, 0.5727], ["O", 0.6532, 0.037, 0.8639], ["Ti", 0.6585, 0.4192, 0.6587], ["Ti", 0.8074, 0.1235, 0.7173], ["O", 0.923, 0.4483, 0.7836], ["O", 0.7928, 0.2919, 0.7352], ["O", 0.9521, 0.6217, 0.596], ["Hf", 0.6084, 0.1671, 0.9121], ["O", 0.8728, 0.2128, 0.5901], ["O", 0.1249, 0.1775, 0.5781], ["Hf", 0.0727, 0.721, 0.7348], ["O", 0.3496, 0.4066, 0.8821], ["O", 0.0618, 0.2806, 0.8844], ["Ti", 0.6747, 0.2773, 0.7778], ["O", 0.5454, 0.3163, 0.9459], ["O", 0.916, 0.0153, 0.7381], ["O", 0.1114, 0.6395, 0.49], ["O", 0.0634, 0.8675, 0.6967], ["O", 0.252, 0.7704, 0.8936], ["Hf", 0.7371, 0.1181, 0.6131], ["Ti", 0.1933, 0.1801, 0.7704], ["Ti", 0.4231, 0.3425, 0.729], ["O", 0.1483, 0.8291, 0.7855], ["O", 0.6908, 0.1087, 0.7622], ["O", 0.6762, 0.4353, 0.8012], ["O", 0.6205, 0.596, 0.9778], ["O", 0.964, 0.8515, 0.9479], ["O", 0.9373, 0.1955, 0.6877], ["O", 0.7814, 0.2267, 0.8233], ["Ti", 0.9286, 0.9093, 0.8941], ["O", 0.155, 0.1444, 0.6709], ["O", 0.8575, 0.8605, 0.4827], ["O", 0.0985, 0.5926, 0.8864], ["O", 0.3685, 0.5728, 0.6448], ["O", 0.3783, 0.3892, 0.9859], ["O", 0.4662, 0.9717, 0.5166], ["O", 0.5854, 0.5256, 0.6218], ["Ti", 0.8254, 0.4732, 0.8258], ["O", 0.7302, 0.7228, 0.5853], ["Ti", 0.9835, 0.5025, 0.6357], ["O", 0.084, 0.2863, 0.7596], ["O", 0.4585, 0.6331, 0.7247], ["Hf", 0.1553, 0.7166, 0.8381], ["O", 0.7843, 0.1988, 0.911], ["O", 0.0575, 0.3842, 0.6731], ["O", 0.885, 0.0162, 0.8313], ["O", 0.3843, 0.2327, 0.5559], ["Ti", 0.045, 0.0223, 0.6909], ["O", 0.6532, 0.5897, 0.6932], ["O", 0.2836, 0.2272, 0.8179], ["O", 0.5201, 0.7387, 0.5543], ["O", 0.7371, 0.9714, 0.9485], ["O", 0.0328, 0.8261, 0.5747], ["O", 0.5452, 0.2598, 0.8642], ["Ti", 0.2556, 0.4743, 0.6582], ["Ti", 0.2032, 0.6416, 0.9307], ["O", 0.0147, 0.0203, 0.5122], ["O", 0.1559, 0.4818, 0.9569], ["O", 0.8545, 0.752, 0.6688], ["Hf", 0.4522, 0.4674, 0.9254], ["O", 0.3522, 0.6009, 0.9462], ["O", 0.9912, 0.3898, 0.5952], ["O", 0.2585, 0.9731, 0.5574], ["O", 0.7055, 0.881, 0.7967], ["O", 0.4304, 0.898, 0.5973], ["O", 0.8787, 0.391, 0.8739], ["O", 0.7322, 0.0636, 0.6736], ["Hf", 0.6037, 0.8589, 0.5948], ["O", 0.8253, 0.4733, 0.6651], ["O", 0.1026, 0.0952, 0.8217], ["O", 0.0357, 0.8494, 0.857], ["O", 0.8631, 0.5151, 0.9517], ["O", 0.975, 0.3087, 0.9642], ["O", 0.5282, 0.5779, 0.8834], ["O", 0.9628, 0.4619, 0.5134], ["Hf", 0.2325, 0.3083, 0.5524], ["O", 0.9273, 0.7911, 0.7782], ["O", 0.1724, 0.2338, 0.4979], ["O", 0.2615, 0.7212, 0.5733], ["Hf", 0.6335, 0.8913, 0.9043], ["Ti", 0.7887, 0.743, 0.8017], ["O", 0.5188, 0.5066, 0.5157], ["Hf", 0.418, 0.3271, 0.8303], ["O", 0.7536, 0.4555, 0.5637], ["Hf", 0.1221, 0.6263, 0.5641], ["O", 0.2564, 0.0455, 0.8941], ["O", 0.317, 0.795, 0.4924], ["Ti", 0.3656, 0.8174, 0.5494], ["O", 0.5902, 0.395, 0.7195], ["Hf", 0.0907, 0.9966, 0.5679], ["Hf", 0.8803, 0.7936, 0.6058], ["O", 0.3322, 0.6703, 0.8196], ["Ti", 0.5105, 0.6383, 0.6631], ["O", 0.1367, 0.7056, 0.9775], ["Hf", 0.9596, 0.3673, 0.7273], ["O", 0.4861, 0.8357, 0.868], ["O", 0.5223, 0.8038, 0.9481], ["O", 0.0064, 0.0291, 0.6299], ["O", 0.9739, 0.5771, 0.7106], ["O", 0.9875, 0.0724, 0.8984], ["Ti", 0.7338, 0.0292, 0.8132], ["O", 0.7661, 0.6361, 0.7559], ["O", 0.1356, 0.0429, 0.7456], ["O", 0.1382, 0.1249, 0.981], ["O", 0.5013, 0.0251, 0.921], ["O", 0.8007, 0.2729, 0.5056], ["O", 0.1385, 0.5651, 0.6313], ["Hf", 0.3013, 0.5896, 0.7581], ["O", 0.2011, 0.48, 0.5513], ["O", 0.7776, 0.9385, 0.6009], ["Hf", 0.6372, 0.5922, 0.5508], ["O", 0.8283, 0.6254, 0.8406], ["O", 0.3206, 0.2095, 0.7287], ["O", 0.3524, 0.3712, 0.4792], ["O", 0.2337, 0.3307, 0.6253], ["Ti", 0.8177, 0.6246, 0.6977], ["Hf", 0.5967, 0.5556, 0.7561], ["O", 0.4298, 0.463, 0.7826], ["O", 0.6229, 0.1473, 0.9853], ["Hf", 0.3582, 0.9168, 0.9135]]}, "structure_after_r2scan": {"lattice_angstrom": [[11.361, 0.0, 0.0], [0.0, 11.361, 0.0], [0.0, 0.0, 31.005]], "sites_fractional": [["Ge", 0.9667, 0.97, 0.4589], ["Ge", 0.2596, 0.2693, 0.4524], ["Ge", 0.0205, 0.5276, 0.459], ["Ge", 0.2299, 0.7263, 0.4517], ["Ge", 0.5211, 0.0228, 0.4615], ["Ge", 0.7338, 0.2274, 0.4552], ["Ge", 0.4741, 0.4724, 0.4588], ["Ge", 0.7651, 0.7577, 0.4538], ["Ge", 0.1216, 0.3807, 0.4108], ["Ge", 0.3761, 0.1224, 0.4142], ["Ge", 0.1173, 0.8742, 0.4131], ["Ge", 0.3715, 0.613, 0.4109], ["Ge", 0.6225, 0.3736, 0.4136], ["Ge", 0.8722, 0.1172, 0.4119], ["Ge", 0.6184, 0.8739, 0.4151], ["Ge", 0.8794, 0.6268, 0.4101], ["Ge", 0.9965, 0.2484, 0.3672], ["Ge", 0.2491, 0.9987, 0.3679], ["Ge", 0.0013, 0.7506, 0.3646], ["Ge", 0.2473, 0.4972, 0.3639], ["Ge", 0.499, 0.2483, 0.3668], ["Ge", 0.7449, 0.9949, 0.3664], ["Ge", 0.4963, 0.7483, 0.3678], ["Ge", 0.7494, 0.4978, 0.3672], ["Ge", 0.125, 0.125, 0.3206], ["Ge", 0.375, 0.375, 0.3206], ["Ge", 0.125, 0.625, 0.3206], ["Ge", 0.375, 0.875, 0.3206], ["Ge", 0.625, 0.125, 0.3206], ["Ge", 0.875, 0.375, 0.3206], ["Ge", 0.625, 0.625, 0.3206], ["Ge", 0.875, 0.875, 0.3206], ["Ge", 0.0, 0.0, 0.2748], ["Ge", 0.25, 0.25, 0.2748], ["Ge", 0.0, 0.5, 0.2748], ["Ge", 0.25, 0.75, 0.2748], ["Ge", 0.5, 0.0, 0.2748], ["Ge", 0.75, 0.25, 0.2748], ["Ge", 0.5, 0.5, 0.2748], ["Ge", 0.75, 0.75, 0.2748], ["Ge", 0.125, 0.375, 0.229], ["Ge", 0.375, 0.125, 0.229], ["Ge", 0.125, 0.875, 0.229], ["Ge", 0.375, 0.625, 0.229], ["Ge", 0.625, 0.375, 0.229], ["Ge", 0.875, 0.125, 0.229], ["Ge", 0.625, 0.875, 0.229], ["Ge", 0.875, 0.625, 0.229], ["Ge", 0.0, 0.25, 0.1832], ["Ge", 0.25, 0.0, 0.1832], ["Ge", 0.0, 0.75, 0.1832], ["Ge", 0.25, 0.5, 0.1832], ["Ge", 0.5, 0.25, 0.1832], ["Ge", 0.75, 0.0, 0.1832], ["Ge", 0.5, 0.75, 0.1832], ["Ge", 0.75, 0.5, 0.1832], ["Ge", 0.125, 0.125, 0.1374], ["Ge", 0.375, 0.375, 0.1374], ["Ge", 0.125, 0.625, 0.1374], ["Ge", 0.375, 0.875, 0.1374], ["Ge", 0.625, 0.125, 0.1374], ["Ge", 0.875, 0.375, 0.1374], ["Ge", 0.625, 0.625, 0.1374], ["Ge", 0.875, 0.875, 0.1374], ["Ge", 0.9913, 0.0063, 0.0928], ["Ge", 0.2547, 0.2461, 0.0935], ["Ge", 0.9995, 0.503, 0.0902], ["Ge", 0.2496, 0.7512, 0.0902], ["Ge", 0.4968, 0.0007, 0.0913], ["Ge", 0.7532, 0.251, 0.0898], ["Ge", 0.5008, 0.5028, 0.0896], ["Ge", 0.7524, 0.7541, 0.0923], ["Ge", 0.123, 0.3611, 0.0497], ["Ge", 0.3844, 0.1365, 0.0443], ["Ge", 0.1237, 0.8916, 0.05], ["Ge", 0.3708, 0.6242, 0.0418], ["Ge", 0.6402, 0.3866, 0.0439], ["Ge", 0.8737, 0.1238, 0.0414], ["Ge", 0.6195, 0.8705, 0.0474], ["Ge", 0.8893, 0.6495, 0.0445], ["Ge", 0.031, 0.2213, 0.9987], ["Ge", 0.2378, 0.0229, 0.006], ["Ge", 0.0162, 0.7823, 0.9947], ["Ge", 0.2619, 0.4633, 0.0048], ["Ge", 0.516, 0.2632, 0.9986], ["Ge", 0.715, 0.0184, 0.0025], ["Ge", 0.5278, 0.7241, 0.998], ["Ge", 0.7568, 0.5364, 0.0009], ["O", 0.7902, 0.8193, 0.8751], ["Ti", 0.871, 0.3811, 0.5399], ["Ti", 0.2864, 0.1802, 0.66], ["O", 0.6698, 0.2826, 0.625], ["O", 0.2107, 0.5921, 0.7059], ["Ti", 0.1316, 0.0944, 0.8701], ["Hf", 0.0119, 0.2166, 0.6291], ["Hf", 0.9989, 0.4597, 0.9278], ["O", 0.546, 0.7726, 0.6497], ["O", 0.7216, 0.6647, 0.4955], ["O", 0.1491, 0.5688, 0.7867], ["O", 0.447, 0.2458, 0.6654], ["O", 0.3157, 0.4009, 0.7132], ["O", 0.6298, 0.1285, 0.4778], ["O", 0.303, 0.9235, 0.9699], ["Ti", 0.4901, 0.6655, 0.8443], ["O", 0.33, 0.0686, 0.627], ["Hf", 0.0352, 0.9176, 0.7818], ["Ti", 0.9113, 0.2197, 0.8844], ["O", 0.5336, 0.2293, 0.7696], ["O", 0.5802, 0.0451, 0.5881], ["O", 0.5975, 0.6419, 0.8032], ["Hf", 0.408, 0.0577, 0.5675], ["O", 0.678, 0.0169, 0.8664], ["Ti", 0.6545, 0.418, 0.6501], ["Ti", 0.8075, 0.1052, 0.7205], ["O", 0.9384, 0.4266, 0.7842], ["O", 0.7948, 0.2635, 0.7456], ["O", 0.9445, 0.6124, 0.5942], ["Hf", 0.622, 0.1518, 0.9101], ["O", 0.8719, 0.1644, 0.5956], ["O", 0.1152, 0.1599, 0.5797], ["Hf", 0.0769, 0.6731, 0.7354], ["O", 0.3673, 0.3787, 0.8755], ["O", 0.0837, 0.2408, 0.8742], ["Ti", 0.6856, 0.2377, 0.7933], ["O", 0.5458, 0.2991, 0.9405], ["O", 0.925, 0.9849, 0.728], ["O", 0.1202, 0.6394, 0.4836], ["O", 0.0789, 0.8178, 0.6984], ["O", 0.2654, 0.7552, 0.8908], ["Hf", 0.7208, 0.1094, 0.6183], ["Ti", 0.1967, 0.1465, 0.7644], ["Ti", 0.4438, 0.2897, 0.7183], ["O", 0.1603, 0.7903, 0.7816], ["O", 0.7189, 0.0768, 0.7748], ["O", 0.6854, 0.4059, 0.7981], ["O", 0.6299, 0.6114, 0.9793], ["O", 0.9669, 0.83, 0.943], ["O", 0.9098, 0.1942, 0.6852], ["O", 0.82, 0.2363, 0.8343], ["Ti", 0.9378, 0.8841, 0.888], ["O", 0.1287, 0.1212, 0.6683], ["O", 0.8598, 0.866, 0.4769], ["O", 0.1041, 0.584, 0.8883], ["O", 0.3677, 0.5548, 0.6423], ["O", 0.3813, 0.3784, 0.9824], ["O", 0.4687, 0.9764, 0.5116], ["O", 0.5817, 0.532, 0.6171], ["Ti", 0.8373, 0.4327, 0.8256], ["O", 0.7314, 0.7268, 0.5828], ["Ti", 0.976, 0.4902, 0.6315], ["O", 0.0856, 0.2544, 0.7521], ["O", 0.4527, 0.613, 0.7256], ["Hf", 0.1722, 0.6897, 0.8365], ["O", 0.7903, 0.1876, 0.9193], ["O", 0.0437, 0.369, 0.6696], ["O", 0.9006, 0.9672, 0.8222], ["O", 0.3774, 0.2245, 0.5549], ["Ti", 0.0519, 0.972, 0.686], ["O", 0.6482, 0.5897, 0.6914], ["O", 0.2947, 0.1999, 0.809], ["O", 0.5202, 0.7366, 0.5509], ["O", 0.7363, 0.9481, 0.9523], ["O", 0.0243, 0.8086, 0.5641], ["O", 0.577, 0.2314, 0.8526], ["Ti", 0.2457, 0.4746, 0.6591], ["Ti", 0.2118, 0.6384, 0.9318], ["O", 0.0171, 0.0194, 0.5086], ["O", 0.1586, 0.4827, 0.9599], ["O", 0.8564, 0.7396, 0.6671], ["Hf", 0.4526, 0.449, 0.9217], ["O", 0.3566, 0.5844, 0.9435], ["O", 0.975, 0.3707, 0.5909], ["O", 0.2538, 0.9555, 0.5491], ["O", 0.708, 0.8322, 0.7898], ["O", 0.423, 0.8868, 0.5924], ["O", 0.9089, 0.3921, 0.8791], ["O", 0.7022, 0.0743, 0.6815], ["Hf", 0.5973, 0.8523, 0.5955], ["O", 0.8149, 0.4705, 0.6576], ["O", 0.1164, 0.0523, 0.8133], ["O", 0.0492, 0.8201, 0.8537], ["O", 0.8614, 0.5204, 0.9578], ["O", 0.9865, 0.2964, 0.9513], ["O", 0.5384, 0.5616, 0.8842], ["O", 0.968, 0.49, 0.5112], ["Hf", 0.2228, 0.2946, 0.556], ["O", 0.9367, 0.7469, 0.7744], ["O", 0.1769, 0.2343, 0.498], ["O", 0.2542, 0.7041, 0.5661], ["Hf", 0.6399, 0.8732, 0.9065], ["Ti", 0.7954, 0.6983, 0.7983], ["O", 0.5261, 0.5131, 0.5089], ["Hf", 0.4295, 0.2943, 0.8243], ["O", 0.7515, 0.4603, 0.5576], ["Hf", 0.1096, 0.6133, 0.5581], ["O", 0.2689, 0.0271, 0.8883], ["O", 0.3301, 0.7885, 0.4871], ["Ti", 0.3602, 0.8032, 0.5454], ["O", 0.5827, 0.3885, 0.7062], ["Hf", 0.089, 0.9799, 0.5635], ["Hf", 0.8836, 0.7953, 0.6052], ["O", 0.3448, 0.6409, 0.8172], ["Ti", 0.5048, 0.6292, 0.6628], ["O", 0.1462, 0.7075, 0.9778], ["Hf", 0.9569, 0.3431, 0.7268], ["O", 0.5022, 0.8155, 0.8657], ["O", 0.5117, 0.7966, 0.9479], ["O", 0.006, 0.9608, 0.6278], ["O", 0.9652, 0.5494, 0.708], ["O", 0.9836, 0.0476, 0.893], ["Ti", 0.7462, 0.9652, 0.8164], ["O", 0.7709, 0.5945, 0.7534], ["O", 0.1464, 0.0045, 0.7385], ["O", 0.1365, 0.1186, 0.978], ["O", 0.5115, 0.0105, 0.9162], ["O", 0.8178, 0.2807, 0.4994], ["O", 0.1304, 0.5498, 0.6254], ["Hf", 0.313, 0.5414, 0.7573], ["O", 0.1895, 0.4643, 0.5485], ["O", 0.7654, 0.9311, 0.6096], ["Hf", 0.6388, 0.5994, 0.5457], ["O", 0.8268, 0.5886, 0.8399], ["O", 0.3168, 0.1685, 0.7232], ["O", 0.3626, 0.3719, 0.4739], ["O", 0.2379, 0.3205, 0.6286], ["Ti", 0.8139, 0.6109, 0.6938], ["Hf", 0.598, 0.5248, 0.7534], ["O", 0.443, 0.4344, 0.783], ["O", 0.6182, 0.1329, 0.983], ["Hf", 0.3678, 0.9026, 0.9123]]}, "definitions": "The barrier for holes is the channel's valence edge less the insulator's, and that for electrons is the insulator's conduction edge less the channel's. By our own rule, the glass's valence edge passes over one filled level for every 20 anions, which in oxides usually puts it 0.2 to 0.7 eV under the highest, and with nitrogen can put it further. Its conduction edge passes over up to as many empty levels that are spread over fewer than ten atoms.", "run_times": ["r²SCAN and HSE06 on the channel's crystal in our DFT code (8 atoms): 44 s on 16 vCPUs (Intel Xeon).", "melt, quench and vibrations of the glass with PET-MAD, 6 runs (102 atoms): 2,140 to 2,190 s each on 4 vCPUs (AMD EPYC).", "r²SCAN relaxation of the glass in our DFT code, 6 runs (102 atoms): 198 to 529 s each on 16 vCPUs (AMD EPYC, Intel Xeon).", "levels of the glass in our DFT code, once with HSE06 and twice with dielectric-dependent PBE0, 6 runs (102 atoms): 435 to 1,007 s each on 16 vCPUs (AMD EPYC, Intel Xeon).", "melt and quench of the insulator on the channel with PET-MAD, 10 runs (230 atoms): 632 to 1,403 s each on 16 vCPUs (AMD EPYC, Intel Xeon).", "r²SCAN relaxation of the stack in our DFT code, 10 runs (230 atoms): 281 to 1,574 s each on 16 vCPUs (AMD EPYC, Intel Xeon)."]}